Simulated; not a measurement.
{"formula": "Sr2MnAlO6", "space_group": "Fm-3m", "property": "optical response and colour of a metal", "method": {"name": "r²SCAN+U (U = 1.7 eV on Mn)", "program": "dft", "known_error": "In our tests on 21 metals, its reflectance near 633 nm missed the measured one by 4 percentage points in the median, but by 19 to 28 in copper, TiN and AuAl₂, and in an earlier test by 38 in VN."}, "notes": ["The spectrum is that of independent particles, without local fields or spin–orbit coupling. The free electrons' damping isn't calculated, but taken as 0.1 eV. The transitions between bands are smeared by 0.1 eV, and their lifetimes, which would smooth peaks and dips, are left out.", "A reflectance is a flat surface's at normal incidence, and the colour is that of its mirror reflection in daylight. They and ε are means over polarisations. The film is free-standing and has that mean ε, and the sunlight is AM1.5G. The sphere is far smaller than the wavelength, and a value for a range is a mean over photon energy.", "These are the figures of the magnetic order that is given, and can change much with that order. The plasma energy and colour can be far off if the moments are false.", "The lowest plasmon is taken as the first energy at which ε₁ rises through zero with an ε₂ under 2, or under 5 if that zero is sharp. The strongest peak of energy loss can lie far higher.", "The remaining notes are on the crystal's structure and ground state.", "r²SCAN+U can choose the wrong magnetic order, or give one to a crystal that really has none."], "caution": "The crystal's structure or ground state is in some doubt; see the notes after the results.", "structure": {"cell": {"a": 7.601}, "sites": [["Sr", "8c", 0.25, 0.25, 0.25], ["Mn", "4a", 0, 0, 0], ["Al", "4b", 0.5, 0.5, 0.5], ["O", "24e", 0.2496, 0, 0]], "relaxed_in": "r²SCAN+U (U = 1.7 eV on Mn)", "starting_structure": "a calculated one from the Alexandria database"}, "values": {"unscreened_plasma_energy_of_free_electrons_eV": 2.35, "lowest_plasmon_eV": 1.28, "interband_onset_eV": null, "width_of_clear_window_above_plasmon_eV": 1.77, "reflectance_percent": {"450 nm": 16, "550 nm": 11, "633 nm": 8, "650 nm": 8}, "permittivity_at_633_nm": {"ε1": 3.3, "ε2": 0.15}, "interband_ε2": {"0.5 eV": 10, "0.75 eV": 2.1, "1 eV": 0.65, "1.25 eV": 0.23, "1.5 eV": 0.11, "2 eV": 0.08, "3 eV": 0.81, "5 eV": 3.0}, "colour_CIELAB": {"L*": 40, "a*": -1, "b*": -13, "C*": 13}, "sunlight_absorbed_by_an_opaque_piece_percent": 74, "daylight_through_a_10_nm_film_percent": 96, "absorption_of_a_small_sphere_in_water_um2_per_um3": {"400 to 700 nm": 1.1, "700 to 1350 nm": 16}, "mean_interband_ε2_from_800_to_2500_nm": 1.7}, "ground_state": {"method": "r²SCAN+U", "program": "dft", "energy_above_hull_meV_per_atom": 43, "magnetic_order": "ferromagnetic"}, "notes_on_the_results": {"notes": ["With the transitions between bands, the lowest plasmon lies at 1.28 eV, where the mean ε₁ rises through zero and ε₂, with the free electrons' part, is 0.46.", "Up to 8 eV, the mean ε₂ of the transitions between bands has local peaks of 6.7 at 3.7 eV, 3.1 at 5.4 eV and 2.4 at 7.2 eV. It is already over 1 at 0.3 eV, the lowest energy that is looked at, so no onset is given. But it falls under 1 higher up. Counting only energies below 5 eV, it stays there longest from 0.91 eV, and that stretch ends at 3.05 eV. It stays under 1 from the plasmon up to 3.05 eV, which is a clear window of 1.77 eV.", "Between 0.5 and 5 eV, a small sphere of it in water absorbs with its most prominent peak at 1.00 eV, where its cross-section for each volume is 86 μm² per μm³ and ε is −3.3 + 1.2i. The sphere's plasmon needs ε₁ near −3.5 and a small ε₂.", "The remaining notes are on the crystal's structure and ground state.", "The Mn ions lie on a symmetry axis and, by a rough count from the net moment, may have their d level partly filled. Uniform strains that split it led to no clearly lower state, but no run started from a Jahn–Teller distortion that alternates from ion to ion. So r²SCAN+U could have missed a gap that needs such a distortion, or an order of the orbitals or charges.", "The crystal comes out as a metal with its U, which suits insulators: a U favours moments, and an order of charges or orbitals that would open a gap can be missed."]}, "run_times": {"this_property": ["r²SCAN+U single point with independent-particle optics (10 atoms, 1,024 k-points, 91 bands, k·p interpolation between the k-points, spin-polarised): 63 s on 4 vCPUs (AMD EPYC)."]}}